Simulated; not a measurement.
{"formula": "Ba2HfSnO6", "space_group": "Fm-3m", "property": "large polarons", "method": {"name": "r²SCAN, by Fröhlich's model and Feynman's solution of it, from the band masses, the Born charges and the vibrations at Γ", "program": "dft", "known_error": "In our tests on six simple semiconductors and halides, the electrons' coupling lay within 20% of the value that follows from measurements in five (listed by Devreese, arXiv:cond-mat/0004497) and was half of it in CuCl (whose measured phonon we took from memory), and holes, edges of d or f bands and compounds of Pb, Bi or Po weren't tested."}, "notes": ["Spin–orbit coupling is left out. Where an edge is made of the levels of Hf or Sn, other than s levels, it can change that carrier's mass severalfold, and the other values change with the mass.", "Masses are in electron masses, at the polar phonons' energy from each band edge, and α is the Fröhlich coupling. The model leaves out short-range forces, which can trap a carrier whatever its α.", "The remaining notes are on the crystal's structure and ground state.", "The gap in r²SCAN is typically 20 to 30% too narrow, by our tests."], "values": {"electron_frohlich_coupling": 1.79, "electron_polaron_binding_meV": 116, "electron_polaron_mass_m_e": 0.53, "hole_frohlich_coupling": 3.93, "hole_polaron_binding_meV": 263, "hole_polaron_mass_m_e": 5.1, "mean_longitudinal_polar_phonon_meV": 63}, "structure": {"cell": {"a": 8.304}, "sites": [["Ba", "8c", 0.25, 0.25, 0.25], ["Hf", "4a", 0, 0, 0], ["Sn", "4b", 0.5, 0.5, 0.5], ["O", "24e", 0.2505, 0, 0]], "relaxed_in": "r²SCAN", "starting_structure": "a calculated one from the Alexandria database"}, "ground_state": {"method": "r²SCAN", "program": "dft", "energy_above_hull_meV_per_atom": 0, "magnetic_order": "none"}, "notes_on_the_results": {"notes": ["ε∞ is 4.21 and ε₀ is 22.5, and 1/ε∞ − 1/ε₀, as a mean over directions, is 0.193. The longitudinal polar modes that screen most lie between 51 and 87 meV.", "Electrons, at Γ: the conductivity mass is 0.38, and α uses ⟨√m⟩² = 0.38. Summed over the polar modes, α is 1.79, and with a mean phonon of 63 meV the length √(ħ/2mω) is 12.6 Å. The polaron is bound by 116 meV, and its mass is 0.53. Another valley at X, 0.12 eV further from the gap, is left out.", "Holes, at Γ: the conductivity mass is 1.9, and α uses ⟨√m⟩² = 1.8, over 3 bands. Summed over the polar modes, α is 3.93, and with a mean phonon of 63 meV the length √(ħ/2mω) is 5.7 Å. The polaron is bound by 263 meV, and its mass is 5.1. The bands' mixing, which is left out, would make the polaron heavier. By direction and band, the masses run from about 0.84 to 15 or more, so one mass stands for them only roughly. So heavy a carrier, with so short a length, may really be a small polaron, which this model doesn't describe. At 0.76 Å⁻¹ from this edge the band is still within 0.05 eV of it, where even the heaviest fitted mass would put it 0.14 eV away. So the band is flatter along that way than the model takes it to be, or has another valley there, and these carriers' values are rough."]}, "run_times": {"this_property": ["r²SCAN DFPT Γ-point phonons, permittivity and Born charges with their ground state (10 atoms, 4×4×4 k-mesh, further k-points of its own for the field's response): 47 s on 4 vCPUs (AMD EPYC).", "r²SCAN single point with band energies, 4 runs (10 atoms, 4×4×4 k-mesh): from 5 s (bands at 9 k-points) to 13 s (bands at 49 k-points) on 4 vCPUs (AMD EPYC), summing to 32 s.", "Together these used 5.3 vCPU-minutes."]}}